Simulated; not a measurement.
{"material": "A free film of tetragonal (P4₂/nmc) Hf0.5Zr0.5O2 with (101) faces, 5 layers of cations thick, at -3% biaxial strain, bare", "series": ["A free film of tetragonal (P4₂/nmc) Hf0.5Zr0.5O2 with (101) faces, 5 layers of cations thick, bare. What changes is the strain.", "A free film of a compound in the phase tetragonal (P4₂/nmc) with (101) faces, 5 layers of cations thick, at -3% biaxial strain, bare. What changes is the compound.", "A free film of Hf0.5Zr0.5O2 with faces that come from the fluorite cube's {111}, 5 layers of cations thick, at -3% biaxial strain, bare. What changes is the phase and its face."], "method": "Plane-wave PAW DFT in VASP 6.6.1, with static nuclei and a 600 eV cutoff, on a neutral periodic film of Zr10Hf10O40 with 14 Å of vacuum and a dipole correction. It was cut from the crystal's r²SCAN+rVV10 structure (indexed on a cell of 3.580, 3.580 and 5.181 Å at 90.0°, 90.0° and 90.0°), with a face of 6.945 × 7.026 Å at 60.4°. Hf and Zr fill alternate planes, which cross the film. Energies are on a 1×2 k-mesh that is shifted off Γ. Levels are on a 2×2 one with Γ, which can miss a band's edge, and so are HSE06's energies, as differences from r²SCAN+rVV10's. One-shot HSE06 is HSE06's energy and levels on r²SCAN+rVV10's orbitals, without self-consistency. There is no vibrational energy, substrate or electrode. The learned potential PET-MAD, with an electrostatic term of ours, relaxed 454 arrangements of a face on 1 cut between the layers of cations, with the inside held, and then 22 whole films. With its steps, r²SCAN+rVV10 relaxed 2 structures, and this is the lowest that keeps the phase. The others ended +0.00 eV from it. No larger cell was searched, and no other phase unless the film fell into it. Every atom was free, with no symmetry. The other functionals' values are single points on that structure and on its crystal's. By our own marks, a film keeps its phase if at most a twentieth of its middle layers' bonds break, as few are new, and as vectors they lie within 0.3 Å of the crystal's on average, and keep 40% of the differences between their lengths. A bond that moves by over 1.2 Å counts as broken.", "known_errors": ["r²SCAN+rVV10's bare surface energies, as means over Wulff shapes, against 17 measured on oxides, nearly all by calorimetry on powders: 28% off on average (our mark is 25%), and 7 are too large in size; the changes between them are 79% off (mark 50%), and 37 of 49 go the right way. This missed our marks. The measurements disagree too: monoclinic ZrO2 has 3.45 J/m² by its heat of solution (Radha et al., 2009), and 1.93 by that of adsorbing water (Drazin and Castro, 2015).", "r²SCAN+rVV10's shifts of the outer atoms, against 18 from diffraction on TiO2, Al2O3, MgO and ZnO: 64% off on average (our mark is 40%), and 12 are too large in size; 16 of 18 have the right sign. This missed our marks.", "The crystals' ionisation energies in HSE06, one-shot or self-consistent, against 9 from photoemission on oxides and GaN: 7% off on average (our mark is 10%), and 3 are too large in size; the changes between them are 71% off (mark 50%), and 24 of 27 go the right way. This missed our marks.", "A search with twice the effort, from another seed, found a lower form, by over 0.02 J/m², in 0 of 40 bare films that keep their phase. The largest gain was 0.00 J/m², or 0% of their mean surface energy.", "The records give the forms so found, but a film with no such start may have missed as much.", "In PBEsol, Quantum ESPRESSO's energies for each area differ from VASP's by 1.1% on average, in 82 of our bare films.", "On average over the 306 of our bare Hf0.5Zr0.5O2 films that had both, one-shot HSE06 differs from self-consistent HSE06 by 0.2% in the energy for each area, +0.05 eV (+0.6%) in the ionisation energy and +0.13 eV (+2.4%) in the gap."], "thickness_at_the_crystal's_density_nm": 1.63, "r²SCAN+rVV10_phase": "Of the 44 bonds that its middle has as cut, it has broken 0, and it has made 1 new. As vectors they lie 0.19 Å from the crystal's, and have 68% of the differences between their lengths. The coordination there is 6.9. So it keeps its phase.", "energies": {"about": "The film's energy over that of its crystal under the same strain, for the area of its two faces, so it's their mean.", "surface_energy_J_per_m2": {"r²SCAN+rVV10": 1.394, "r²SCAN": 1.243, "PBEsol": 1.116, "LDA": 1.161, "one-shot HSE06": 1.144, "spread_as_percent_of_the_main_value": 20}, "the_compound's_usual_phase": "monoclinic (P2₁/c)", "the_film's_energy_over_that_phase's_crystal_meV_per_cation": {"r²SCAN+rVV10": 475.5, "r²SCAN": 437.0, "PBEsol": 405.1, "LDA": 427.0, "one-shot HSE06": 414.3}, "its_own_crystal's_part_of_that_meV_per_cation": {"r²SCAN+rVV10": 106.5, "r²SCAN": 107.8, "PBEsol": 109.7, "LDA": 119.7, "one-shot HSE06": 111.4}}, "r²SCAN+rVV10_stress": {"about": "The film's stress beyond its crystal's, as the mean of its two faces. It's positive where a face would shrink, and x is along the cell's first axis.", "surface_stress_N_per_m": {"xx": 0.44, "yy": -2.37, "xy": -0.01}, "the_crystal's_own_GPa": {"xx": -0.81, "yy": 4.93, "xy": -0.01}}, "r²SCAN+rVV10_polarisation": {"the_crystal's_bound_charge_by_formal_charges": "0.05 e on each face of the cell (2 μC/cm²), positive on the top"}, "levels_eV": {"the_top's_vacuum_over_the_bottom's": {"r²SCAN+rVV10": -0.56, "r²SCAN": -0.56, "PBEsol": -0.52, "LDA": -0.52}, "about_the_edges": "Against the vacuum beside each face. The film's own edges are its last filled and first empty levels, wherever in the film they lie. The crystal's edges are those of the bulk, placed by the mean potential at the middle layers' cations, so they leave out surface states and confinement.", "the_film's_own_edges": {"r²SCAN+rVV10": {"top": {"ionisation_energy": 6.9, "electron_affinity": 2.67}, "bottom": {"ionisation_energy": 7.45, "electron_affinity": 3.23}, "gap": 4.22}, "one-shot HSE06": {"top": {"ionisation_energy": 7.65, "electron_affinity": 2.19}, "bottom": {"ionisation_energy": 8.21, "electron_affinity": 2.75}, "gap": 5.45}}, "the_crystal's_edges": {"r²SCAN+rVV10": {"top": {"ionisation_energy": 7.42, "electron_affinity": 2.45}, "bottom": {"ionisation_energy": 7.98, "electron_affinity": 3.01}, "gap": 4.98}, "one-shot HSE06": {"top": {"ionisation_energy": 8.14, "electron_affinity": 1.94}, "bottom": {"ionisation_energy": 8.7, "electron_affinity": 2.49}, "gap": 6.21}}}, "r²SCAN+rVV10_structure": {"about": "Coordinations are Hoppe's effective ones, with their weighted bond lengths. An anion's charge is Bader's, with its hydrogens'. A face's anions are those down to 1.2 Å under its outer layer of cations.", "space_group_within_0.05_A": "Cm", "its_cut_leaves_two_like_faces": true, "the_crystal": {"coordination": 6.2, "bond_A": 2.122, "bader_charge_e": 2.66, "anions": ["4 O on 3 cations at 2.10 Å, -1.31 e", "4 O on 4 cations at 2.22 Å, -1.35 e"]}, "layers_of_cations_from_the_top": {"coordination": [6.4, 7.0, 6.9, 7.1, 6.6], "bond_A": [2.157, 2.145, 2.146, 2.149, 2.159], "bader_charge_e": [2.67, 2.68, 2.68, 2.68, 2.68]}, "spacings_between_them_A": [3.059, 3.08, 3.072, 3.008], "their_changes_from_the_crystal's_percent": [-6.1, -5.5, -5.7, -7.7], "each_face's_anions_and_any_foreign_ones_inside": {"top": ["4 O on 3 cations at 2.19 Å, -1.34 e", "4 O on 4 cations at 2.21 Å, -1.34 e"], "bottom": ["4 O on 3 cations at 2.19 Å, -1.34 e", "4 O on 4 cations at 2.19 Å, -1.34 e"]}, "cell_A": [[6.945, 0.0, 0.0], [3.472, 6.108, 0.0], [0.0, 0.0, 28.0]], "fractional_positions": {"O": "0.7224 0.0605 0.7509; 0.2202 0.0608 0.7508; 0.7403 0.5233 0.7467; 0.2356 0.5315 0.7411; 0.3977 0.7377 0.6924; 0.8675 0.7384 0.6921; 0.9074 0.1876 0.6862; 0.4191 0.1659 0.6854; 0.0614 0.3963 0.6417; 0.5452 0.3967 0.6416; 0.0813 0.8410 0.6365; 0.5746 0.8531 0.6236; 0.7316 0.0643 0.5853; 0.2069 0.0648 0.5851; 0.7546 0.4945 0.5765; 0.2466 0.5093 0.5764; 0.3965 0.7246 0.5315; 0.8817 0.7249 0.5314; 0.4196 0.1641 0.5252; 0.9130 0.1764 0.5170; 0.0659 0.3896 0.4755; 0.5474 0.3899 0.4753; 0.0910 0.8214 0.4668; 0.5848 0.8330 0.4657; 0.7343 0.0476 0.4213; 0.2209 0.0478 0.4213; 0.7548 0.4938 0.4153; 0.2489 0.5051 0.4083; 0.4024 0.7134 0.3646; 0.8872 0.7136 0.3646; 0.4245 0.1541 0.3583; 0.9197 0.1632 0.3568; 0.0711 0.3723 0.3132; 0.5590 0.3724 0.3132; 0.0883 0.8265 0.3079; 0.5832 0.8364 0.3029; 0.7367 0.0382 0.2545; 0.2279 0.0383 0.2545; 0.7542 0.4939 0.2507; 0.2512 0.4998 0.2491", "Hf": "0.5594 0.8853 0.7256; 0.0674 0.8686 0.7135; 0.8990 0.2049 0.6123; 0.4038 0.1953 0.6093; 0.2372 0.5286 0.5029; 0.7397 0.5237 0.4998; 0.5744 0.8543 0.3914; 0.0757 0.8518 0.3897; 0.4088 0.1852 0.2823; 0.9084 0.1862 0.2818", "Zr": "0.0634 0.3715 0.7167; 0.5680 0.3720 0.7166; 0.8987 0.7033 0.6069; 0.4007 0.7033 0.6068; 0.2370 0.0296 0.4963; 0.7363 0.0295 0.4963; 0.5745 0.3556 0.3877; 0.0732 0.3556 0.3876; 0.9117 0.6816 0.2813; 0.4101 0.6814 0.2813"}}, "run_times": ["a crystal's r²SCAN+rVV10 relaxation in VASP, with steps from PET-MAD, 5 runs (12 to 24 atoms): 246 to 776 s each on 16 vCPUs (AMD EPYC, Intel Xeon).", "a crystal's r²SCAN+rVV10 relaxation in VASP, with steps from PET-MAD (12 atoms): 1,732 s on 8 vCPUs (AMD EPYC).", "a search of the faces with the learned potential PET-MAD, 2 runs (60 atoms): 269 to 505 s each on 16 vCPUs (AMD EPYC).", "a film's r²SCAN+rVV10 relaxation in VASP, with steps from PET-MAD, 2 runs (60 atoms): 1,124 to 1,836 s each on 16 vCPUs (AMD EPYC, Intel Xeon).", "a film's single points in VASP, in r²SCAN+rVV10, r²SCAN, PBEsol and the LDA, with Bader's charges by critic2 (60 atoms): 943 s on 16 vCPUs (AMD EPYC).", "a film's one-shot HSE06 single point in VASP, after one in r²SCAN+rVV10 (60 atoms): 1,058 s on 16 vCPUs (Intel Xeon).", "a crystal's single points in VASP, in r²SCAN+rVV10, r²SCAN, PBEsol and the LDA, with Bader's charges by critic2, 2 runs (12 atoms): 261 to 291 s each on 8 vCPUs (AMD EPYC).", "a crystal's one-shot HSE06 single point in VASP, after one in r²SCAN+rVV10, 4 runs (12 atoms): 203 to 319 s each on 8 vCPUs (AMD EPYC).", "a crystal's single points in VASP, in r²SCAN+rVV10, r²SCAN, PBEsol and the LDA, with Bader's charges by critic2, 2 runs (12 atoms): 192 to 322 s each on 16 vCPUs (AMD EPYC)."]}